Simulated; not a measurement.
{"formula": "Tl3Pm2AcTe6", "space_group": "C2/m", "property": "effective masses", "method": {"name": "r²SCAN+rVV10 without spin–orbit coupling or phonons, as the bare bands' conductivity masses, averaged over each edge's carriers at 300 K", "program": "Our DFT code and BoltzTraP2 26.3.1", "known_error": "We have no test with 4f electrons in the core, and in our tests against HSE06 with spin–orbit coupling, r²SCAN's mean masses were 8% off for the electrons of 12 semiconductors and 13% off for the holes of nine, which were mostly too light."}, "notes": ["A carrier's mass is the harmonic mean over directions.", "The distance to the next band is the least at one k-point, among the states within 0.1 eV of the edge.", "Spin–orbit coupling on its heavy atoms can change the masses markedly.", "Real 4f levels, which are left out, can lie within the gap, and then take the place of a band edge.", "Coordinates of k are in the reciprocal axes of the conventional cell.", "The remaining notes are on the crystal's structure and ground state.", "Pm is calculated as trivalent, with its 4f electrons held in the core, so their moment and levels are left out. Its PAW file is pslibrary's, regenerated with an added f projector that was set by agreement with VASP.", "Without spin–orbit coupling, a narrow gap in r²SCAN+rVV10 of a compound of Sb, Te, Hg or Tl can be too wide as well as too narrow.", "With spin–orbit coupling a gap in r²SCAN+rVV10 is usually too narrow, so it needn't be nearer the real one than the gap without.", "The ground state's values with spin–orbit coupling are our DFT code's without it, plus the changes that VASP finds in r²SCAN, since our DFT code can't add it with our PAW files that hold 4f electrons in the core."], "caution": "The crystal's structure or ground state is in some doubt; see the notes after the results.", "structure": {"cell": {"a": 7.967, "b": 13.785, "c": 8.481, "beta": 108.23}, "sites": [["Tl", "2a", 0, 0, 0], ["Tl", "4g", 0, 0.3372, 0], ["Pm", "4h", 0, 0.1672, 0.5], ["Ac", "2d", 0, 0.5, 0.5], ["Te", "4i", 0.2272, 0, 0.7225], ["Te", "8j", 0.249, 0.3267, 0.7265]], "relaxed_in": "r²SCAN+rVV10", "starting_structure": "a calculated one from the Alexandria database"}, "values": {"electron_mass_mₑ": 0.59, "electron_masses_by_direction_mₑ": {"at 3° from a": 0.37, "along b": 0.55, "at 3° from the normal to the ab plane": 1.9}, "electron_density_of_states_mass_mₑ": 1.6, "effective_density_of_conduction_states_at_300_K_per_cm3": 4.9e+19, "conduction_bottom_at": "zone-boundary point k = (0.5, 0.5, −0.5)", "distance_to_the_next_conduction_band_eV": 0.14, "hole_mass_mₑ": 0.25, "hole_masses_by_direction_mₑ": {"at 4° from the normal to the ab plane": 0.22, "across that direction": 0.27}, "hole_density_of_states_mass_mₑ": 0.24, "effective_density_of_valence_states_at_300_K_per_cm3": 2.9e+18, "valence_top_at": "zone-boundary point k = (0, 0, 0.5)", "distance_to_the_next_valence_band_eV": 0.87}, "ground_state": {"method": "r²SCAN+rVV10", "program": "our DFT code", "energy_above_hull_meV_per_atom": 13, "magnetic_order_without_4f_moments": "none"}, "notes_on_the_results": {"notes": ["The remaining notes are on the crystal's structure and ground state.", "The ground state's band edges weren't searched for again with spin–orbit coupling, so its gap with that may be too wide."]}, "run_times": {"this_property": ["Our DFT code, r²SCAN+rVV10 single point with band energies, 6 runs (12 atoms, 3×3×3 k-mesh): from 25 s (bands at 46 k-points) to 99 s (bands at 320 k-points) on 16 vCPUs, summing to 5.3 min.", "BoltzTraP2, band interpolation and Boltzmann transport (12 atoms, 4 bands, 769 irreducible k-points): 22 s on 4 vCPUs (AMD EPYC).", "Together these used 86 vCPU-minutes."]}}